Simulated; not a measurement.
{"formula": "TbPt2Ge2", "space_group": "P4/nmm", "property": "electric field gradients and quadrupole couplings", "method": {"name": "r²SCAN", "program": "our DFT code", "known_error": "These runs use's own PAW data, which differ from the ground state's."}, "notes": ["The gradients are for atoms at rest. Vzz is the tensor's principal value of largest size. A coupling is the size of eQVzz/h, for the isotope's tabulated quadrupole moment Q (Stone, IAEA, INDC(NDS)-0833, 2021). A site's number counts its element's sites in the structure's order.", "Spin–orbit coupling is left out, which can move the gradients at and beside Pt. In our tests it moved some heavy elements' by next to nothing, and Bi's in Bi₂Se₃ by over half.", "In our tests on five metals of lanthanides with 4f in the core, each relaxed in both codes, our DFT code's and VASP's gradients at atoms other than the lanthanide and Pt differed by up to a quarter, and small ones and their asymmetries by more.", "Any hyperfine field from the 4f moments of Tb is left out.", "The remaining notes are on the crystal's structure and ground state.", "Tb is calculated as trivalent, with its 4f electrons held in the core, so their moment and levels are left out. Its PAW file is pslibrary's, regenerated with an added f projector that was set by agreement with VASP.", "The ground state's values with spin–orbit coupling are our DFT code's without it, plus the changes that VASP finds in r²SCAN, since our DFT code can't add it with our PAW files that hold 4f electrons in the core."], "caution": "Some of these results are doubtful; see the notes after them.", "values": {"sites": {"Tb": {"Vzz_1e21_V_per_m2": null}, "Pt1": {"Vzz_1e21_V_per_m2": -2.81, "asymmetry": 0.0, "Vzz_axis": "along c"}, "Pt2": {"Vzz_1e21_V_per_m2": -0.41, "asymmetry": 0.0, "Vzz_axis": "along c (towards a neighbouring Ge)"}, "Ge1": {"Vzz_1e21_V_per_m2": -5.73, "asymmetry": 0.0, "isotope": "73Ge", "quadrupole_coupling_size_MHz": 27.1, "highest_NQR_line_MHz": 4.52}, "Ge2": {"Vzz_1e21_V_per_m2": -1.75, "asymmetry": 0.0, "isotope": "73Ge", "quadrupole_coupling_size_MHz": 8.3, "highest_NQR_line_MHz": 1.38}}}, "structure": {"origin_choice": 2, "cell": {"a": 4.297, "c": 9.977}, "sites": [["Tb", "2c", 0.25, 0.25, 0.2505], ["Pt", "2a", 0.75, 0.25, 0], ["Pt", "2c", 0.25, 0.25, 0.625], ["Ge", "2b", 0.75, 0.25, 0.5], ["Ge", "2c", 0.25, 0.25, 0.8676]], "relaxed_in": "r²SCAN", "starting_structure": "a calculated one from the Open Quantum Materials Database"}, "ground_state": {"method": "r²SCAN", "program": "our DFT code", "energy_above_hull_meV_per_atom": 16, "magnetic_order_without_4f_moments": "none"}, "notes_on_the_results": {"notes": ["In 10²¹ V/m², Vzz comes out as +3.51 (asymmetry 0.00) at Tb. That isn't given as a value, since the 4f electrons are frozen as a round shell, which leaves out their own gradient.", "At Pt2, a coarser mesh of k-points changes the gradient by 13%.", "By Löwdin's projections in our DFT code, Pt1's d orbitals hold 9.01 electrons, and dxy + dx²−y² − (dxz + dyz)/2 − dz² is 0.00, with z along the axis of Vzz; Pt2's d orbitals hold 8.94 electrons, and dxy + dx²−y² − (dxz + dyz)/2 − dz² is −0.05, with z along the axis of Vzz. These counts move charge from anions to cations, so they compare only between sites with like neighbours, and to about 0.03 electron. A positive imbalance makes Vzz more positive, but uneven p orbitals, which aren't counted, often outweigh it.", "The gradient at Pt1 and Pt2 is what is left of large parts that cancel.", "At Ge1 and Ge2, a coarser mesh of k-points may change the gradient by up to a quarter, or by 0.04 × 10²¹ V/m² where it is small.", "We haven't compared a gradient at Pt1 and Pt2 with measurement, so the known error doesn't cover it.", "The remaining notes are on the crystal's structure and ground state.", "The crystal lies 16 meV per atom above another structure of this formula, one built by analogy with a form of LaPt₂Ge₂, in space group P2_1/c."]}, "run_times": {"this_property": ["Our DFT code, r²SCAN single point with electric field gradients (10 atoms, 2,250 k-points): 2.0 min on 4 vCPUs (Intel Xeon).", "Our DFT code, r²SCAN single point with electric field gradients on a coarser k-mesh as a check (10 atoms, 1,024 k-points): 57 s on 4 vCPUs (Intel Xeon).", "Our DFT code, r²SCAN single point (10 atoms, 486 k-points): 25 s on 4 vCPUs (AMD EPYC).", "Together these used 13 vCPU-minutes."]}}